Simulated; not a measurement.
{"subject": "BP with C on 3.12% of the P sites (1.3×10²¹ cm⁻³)", "series": ["Dopants on 3.12% of the P sites of BP (1.3×10²¹ cm⁻³)", "C on P in BP"], "host": {"name": "BP", "space_group": "F-43m", "conventional_vectors_ang": {"a": [4.536, 0.0, 0.0], "b": [0.0, 4.536, 0.0], "c": [0.0, 0.0, 4.536]}, "about": "Its lattice was relaxed beforehand in our DFT code, with r²SCAN.", "conduction_edge_at": "0.82 of the way from Γ to X", "valence_edge_at": "Γ"}, "cell": {"about": "One neutral dopant in a periodic cell with the undoped lattice, so the dopants form an ordered array, all of them substitutional, with no pairs, clusters or compensating defects. It doesn't show whether so much can be dissolved, or how much of it would be active in a real sample. In particular, one neutral dopant can't form a negative DX centre by taking another's electron.", "formula": "B32P31C", "nearest_dopants_apart_ang": 9.1, "vectors_ang": [[9.072, 0.0, 0.0], [0.0, 9.072, 0.0], [0.0, 0.0, 9.072]]}, "structure": {"method": "r²SCAN in VASP 6.6.1 (our patched build), on a k-mesh of 3×3×3, through Γ, with our own optimiser. PBEsol first relaxed 6 starts with no symmetry in a cell of 64 atoms: the dopant on its site, with its neighbours moved out or in, with a bond broken in either of two ways, and shaken. r²SCAN then relaxed the lowest few there, each with the symmetry that it nearly had, and the best once more with no symmetry and a bond stretched. A form with less symmetry is taken only if it's lower by about 0.03 eV. In r²SCAN, a dopant whose valence differs from the replaced atom's began with a moment, and unless one is given lost it, or was lower without it. A hybrid's own relaxation, which wasn't run, might trap a carrier that this leaves free.", "site": "P site, beside 4 B", "point_group": "-43m", "keeps_the_site's_symmetry": true, "dopant's_move_ang": 0.0, "bonds_ang": ["B 1.721", "B 1.721", "B 1.721", "B 1.721"], "the_replaced_atom's_bonds_ang": ["B 1.964", "B 1.964", "B 1.964", "B 1.964"], "atoms_near_the_dopant_ang": ["C 0.000 0.000 0.000", "B -0.993 -0.993 -0.993", "B 0.993 -0.993 0.993", "B 0.993 0.993 -0.993", "B -0.993 0.993 0.993", "P 0.003 2.232 2.232", "P -0.003 2.232 -2.232", "P -0.003 -2.232 2.232", "P 0.003 -2.232 -2.232", "P 2.232 0.003 2.232", "P 2.232 -0.003 -2.232", "P 2.232 2.232 0.003", "P 2.232 -2.232 -0.003", "P -2.233 -0.003 2.232", "P -2.233 0.003 -2.232", "P -2.233 2.232 -0.003", "P -2.233 -2.232 0.003", "B 1.136 -1.136 -3.399", "B 1.136 1.136 3.399", "B 1.136 3.399 1.136", "B 1.136 -3.399 -1.136", "B 3.399 -1.136 -1.136", "B 3.399 1.136 1.136", "B -3.399 -1.136 1.136", "B -3.399 1.136 -1.136", "B -1.136 -1.136 3.399", "B -1.136 1.136 -3.399", "B -1.136 3.399 -1.136", "B -1.136 -3.399 1.136"]}, "lattice_strain": {"method": "r²SCAN in VASP 6.6.1 (our patched build): the doped cell's stress, less the undoped cell's and corrected for the plane waves' cutoff and the forces left on its atoms, over the host's stiffness. This is the strain that would free the cell, to first order, averaged over the dopant's orientations. It includes the free carriers' own effect. The bands below are at the undoped lattice, and the gap's further change is the undoped host's under this strain, in r²SCAN.", "known_error": "Against measured lattices, for 17 dopants in Si, Ge, diamond, GaAs, GaSb and two oxides, the median error in the strain over the dopants' density was 0.25 Å³, or 9%, with every sign right, which passed our check. In those oxides, Nb's in SrTiO₃ was 1% too large, and Sn's in In₂O₃ 37% too small. It has no layered host.", "mean_linear_strain_percent": -0.501, "linear_strain_over_the_dopants'_density_ang3": -3.74, "gap's_further_change_eV": -0.021}, "bands": {"method": "Each method is a self-consistent run in VASP 6.6.1 (our patched build) on the structure above, with a Gaussian smearing of 0.08 eV and no spin–orbit coupling. Our own script unfolds its orbitals by projecting them on the host's Bloch states. A doped cell's band edge is where most of the weight of the host's edge state has gone, so the dopant's own states may lie in the gap beyond it. Where the dopant splits degenerate states, an edge or valley is the mean of those that fold onto one k-point of the cell. Changes are from the same cell with no dopant, and an edge's own shift is against the mean potential at the cores of the host's atoms beyond the dopant's neighbours. A share on an atom is that of the weight within all the atoms' spheres. Carriers count as free where over half of their orbital (or 35%, if that gives a whole number of them) lies on the host's few states nearest the edge, or nearly all on its nearest dozen, and the edge itself holds some. Two filled orbitals that share one such state evenly count as one. The plane waves reach 430 eV, with the PAW files B_GW, C_GW and P_GW. The undoped host's Fermi surface for that many carriers comes from fine k-meshes of its primitive cell, in the same method, at 0 K, and gives the rigid bands' values. The unfolded band's shift and slope at 4 pairs of k-points then give the values with the dopant, and those with the same carriers in a uniform background in its place. Those points lie away from the array's Bragg planes, on HSE06's surface for the nearest of 0.5, 1, 2 or 3 carriers in the cell. An ordered array also slows an orbital just by mixing in the host's states that it folds nearby, as a random alloy wouldn't. So the slope is divided by that which the same mixture of up to 14 of the nearest would have in the rigid bands. The Fermi level and the edges keep the array's repulsion between those states, except among nearly level ones, whose mean is taken. The optical mass is ne²/ε₀ωp², with ωp unscreened, so a measured plasma edge lies lower by about √ε∞. It has no enhancement by phonons. None of these functionals has the carriers' dynamical screening, which narrows a real doped crystal's gap, and only the hybrid has part of their exchange. The array folds host states near the valence edge onto each other, and the dopant's self-consistent potential mixes them. The scattering potential is the root-mean-square matrix element between those that first become nearly level, about 0.43 eV from the edge and 0.69 Å⁻¹ apart, times the cell's volume. Where a second band is nearly level at the same wavevector, the mean includes the element with it too, which may be zero by symmetry. In the Born approximation the rate of scattering between them goes as its square. It isn't a mobility, and says nothing of scattering between other states. It's left out where the dopant mixes them strongly with further levels.", "known_error": "The masses missed our check against measured plasma energies: for 10 pairs of host and dopant, HSE06's median error was 32%, and the meta-GGAs' 19 to 34%. In HSE06, Mo in In₂O₃ got no mass, and counts as a miss. P in Ge was within 1%, Sn in In₂O₃ about 10% too light, C in GaAs 45% too heavy, and Nb in SrTiO₃ 65% too light. Two labs' masses for Al in ZnO themselves differ by a factor of 1.8. The rise of the absorption edge, or of the Fermi level over the valence edge, missed our check: for 10 donors in oxides and GaN, HSE06's was always above the measured one, by a median of 0.24 eV, or 82%, and the meta-GGAs' by 0.23 to 0.29 eV. It had the right order in 39 of the 41 pairs of one lab's samples that differ by over 0.05 eV. The gap's narrowing by carriers missed our check: for Si in β-Ga₂O₃ and Zn in GaAs, HSE06 gave only about 12% of that inferred from measurements, and the meta-GGAs about 5%. In our tests on F in ZnO and Al in Si, a cutoff of 620 eV with finer grids moved the meta-GGAs' change of gap, Fermi level and mass by at most 1%. For Al in 54 atoms of Si, a finer k-mesh moved HSE06's by 3%, 1% and under 1%. The array's shape matters. For 147 dopants in two shapes of cell, scaled to one concentration, r²SCAN's change of gap differed by a median of 0.012 eV (28% of it), and for one in ten by over 0.04 eV, or more than its own size. Between two shapes of cell, for 120 donors and acceptors in r²SCAN, the dopant's effect on the Fermi level differed by a median of 0.006 eV (2% of its depth), and for one in ten by over 0.04 eV (9%). Its effect on the mass differed by under 4% of the mass for nine in ten.", "HSE06, a screened hybrid": {"k_mesh": "2×2×2, shifted off Γ", "spin": "It was run without spin.", "outcome": "Each dopant gives 1 free hole to the host's valence band, or 1.3×10²¹ cm⁻³.", "undoped_gap_eV": 1.963, "gap_change_eV": -0.046, "conduction_edge": {"shift_eV": 0.107, "weight_kept_percent": 99, "on_the_dopant_percent": 0.3}, "valence_edge": {"shift_eV": 0.153, "weight_kept_percent": 98, "on_the_dopant_percent": 2.2}, "free_holes": {"with_the_dopant": {"fermi_level_below_the_valence_edge_eV": 0.359, "fermi_level_below_the_conduction_edge_eV": 2.276, "optical_mass_in_electron_masses": 0.41, "unscreened_plasma_energy_eV": 2.12}, "undoped_in_a_uniform_background": {"gap_change_eV": -0.018, "fermi_level_below_the_valence_edge_eV": 0.365, "optical_mass_in_electron_masses": 0.407, "unscreened_plasma_energy_eV": 2.13}, "undoped_with_rigid_bands": {"fermi_level_below_the_valence_edge_eV": 0.357, "optical_mass_in_electron_masses": 0.41, "unscreened_plasma_energy_eV": 2.12, "states_at_the_fermi_level_per_eV_cm3": 5.8e+21}}, "band_at_the_fermi_surface": {"slope_over_the_undoped_band's": 1.0, "at_each_pair_of_k_points": [1.0, 1.0, 1.0, 1.0], "with_only_the_seven_nearest_put_down_to_the_array": 1.0, "with_the_array's_own_slowing": 0.99, "weight_kept_percent": 98, "on_the_dopant_percent": 2.3, "mostly_in_its_shell": "p", "on_the_replaced_atom_when_undoped_percent": 1.8}, "scattering_potential_for_holes_eV_ang3": 24.0}, "r²SCAN, a meta-GGA": {"k_mesh": "6×6×6, shifted off Γ", "spin": "It was run without spin.", "outcome": "Each dopant gives 1 free hole to the host's valence band, or 1.3×10²¹ cm⁻³.", "undoped_gap_eV": 1.412, "gap_change_eV": -0.008, "conduction_edge": {"shift_eV": 0.103, "weight_kept_percent": 99, "on_the_dopant_percent": 0.3}, "valence_edge": {"shift_eV": 0.111, "weight_kept_percent": 98, "on_the_dopant_percent": 2.3}, "free_holes": {"with_the_dopant": {"fermi_level_below_the_valence_edge_eV": 0.351, "fermi_level_below_the_conduction_edge_eV": 1.755, "optical_mass_in_electron_masses": 0.415, "unscreened_plasma_energy_eV": 2.11}, "undoped_in_a_uniform_background": {"gap_change_eV": 0.02, "fermi_level_below_the_valence_edge_eV": 0.357, "optical_mass_in_electron_masses": 0.412, "unscreened_plasma_energy_eV": 2.12}, "undoped_with_rigid_bands": {"fermi_level_below_the_valence_edge_eV": 0.357, "optical_mass_in_electron_masses": 0.411, "unscreened_plasma_energy_eV": 2.12, "states_at_the_fermi_level_per_eV_cm3": 5.9e+21}, "rigid_bands'_change_with_spin_orbit_coupling": {"fermi_level's_depth_eV": 0.014, "optical_mass_percent": 1}}, "band_at_the_fermi_surface": {"slope_over_the_undoped_band's": 0.99, "at_each_pair_of_k_points": [0.99, 0.99, 0.99, 0.99], "with_only_the_seven_nearest_put_down_to_the_array": 0.99, "with_the_array's_own_slowing": 0.98, "weight_kept_percent": 98, "on_the_dopant_percent": 2.4, "mostly_in_its_shell": "p", "on_the_replaced_atom_when_undoped_percent": 1.8}, "scattering_potential_for_holes_eV_ang3": 23.0}, "TASK, a meta-GGA made for band gaps": {"k_mesh": "6×6×6, shifted off Γ", "spin": "It was run without spin.", "outcome": "Each dopant gives 1 free hole to the host's valence band, or 1.3×10²¹ cm⁻³.", "undoped_gap_eV": 1.481, "gap_change_eV": -0.005, "conduction_edge": {"shift_eV": 0.104, "weight_kept_percent": 99, "on_the_dopant_percent": 0.3}, "valence_edge": {"shift_eV": 0.109, "weight_kept_percent": 98, "on_the_dopant_percent": 2.3}, "free_holes": {"with_the_dopant": {"fermi_level_below_the_valence_edge_eV": 0.398, "fermi_level_below_the_conduction_edge_eV": 1.875, "optical_mass_in_electron_masses": 0.372, "unscreened_plasma_energy_eV": 2.23}, "undoped_in_a_uniform_background": {"gap_change_eV": 0.02, "fermi_level_below_the_valence_edge_eV": 0.404, "optical_mass_in_electron_masses": 0.37, "unscreened_plasma_energy_eV": 2.23}, "undoped_with_rigid_bands": {"fermi_level_below_the_valence_edge_eV": 0.405, "optical_mass_in_electron_masses": 0.37, "unscreened_plasma_energy_eV": 2.24, "states_at_the_fermi_level_per_eV_cm3": 5.2e+21}}, "band_at_the_fermi_surface": {"slope_over_the_undoped_band's": 0.99, "at_each_pair_of_k_points": [0.99, 0.99, 0.99, 0.99], "with_only_the_seven_nearest_put_down_to_the_array": 0.99, "with_the_array's_own_slowing": 0.98, "weight_kept_percent": 98, "on_the_dopant_percent": 2.3, "mostly_in_its_shell": "p", "on_the_replaced_atom_when_undoped_percent": 1.8}, "scattering_potential_for_holes_eV_ang3": 25.0}, "LAK, a meta-GGA made for gaps and bonding": {"k_mesh": "6×6×6, shifted off Γ", "spin": "It was run without spin.", "outcome": "Each dopant gives 1 free hole to the host's valence band, or 1.3×10²¹ cm⁻³.", "undoped_gap_eV": 1.768, "gap_change_eV": -0.01, "conduction_edge": {"shift_eV": 0.107, "weight_kept_percent": 99, "on_the_dopant_percent": 0.3}, "valence_edge": {"shift_eV": 0.117, "weight_kept_percent": 98, "on_the_dopant_percent": 2.3}, "free_holes": {"with_the_dopant": {"fermi_level_below_the_valence_edge_eV": 0.353, "fermi_level_below_the_conduction_edge_eV": 2.112, "optical_mass_in_electron_masses": 0.419, "unscreened_plasma_energy_eV": 2.1}, "undoped_in_a_uniform_background": {"gap_change_eV": 0.021, "fermi_level_below_the_valence_edge_eV": 0.359, "optical_mass_in_electron_masses": 0.415, "unscreened_plasma_energy_eV": 2.11}, "undoped_with_rigid_bands": {"fermi_level_below_the_valence_edge_eV": 0.36, "optical_mass_in_electron_masses": 0.414, "unscreened_plasma_energy_eV": 2.11, "states_at_the_fermi_level_per_eV_cm3": 5.9e+21}}, "band_at_the_fermi_surface": {"slope_over_the_undoped_band's": 0.99, "at_each_pair_of_k_points": [0.99, 0.99, 0.99, 0.99], "with_only_the_seven_nearest_put_down_to_the_array": 0.99, "with_the_array's_own_slowing": 0.98, "weight_kept_percent": 98, "on_the_dopant_percent": 2.4, "mostly_in_its_shell": "p", "on_the_replaced_atom_when_undoped_percent": 1.8}, "scattering_potential_for_holes_eV_ang3": 24.0}, "agreement": "The methods agree on the number of free carriers. At the undoped lattice the gap narrows in HSE06, and changes by no more than 0.01 eV in r²SCAN, TASK and LAK. Against the rigid bands', the optical mass changes by no more than 8% in HSE06, r²SCAN, TASK and LAK."}, "run_times": ["PBEsol relaxation of a doped cell in VASP, 6 runs (64 atoms): 204 to 337 s each on 8 vCPUs (AMD EPYC).", "r²SCAN relaxation of a doped cell in VASP (64 atoms): 278 s on 16 vCPUs (Intel Xeon).", "r²SCAN relaxation of a doped cell in VASP (64 atoms): 687 s on 32 vCPUs (AMD EPYC).", "r²SCAN bands of the doped cell in VASP (64 atoms): 409 s on 16 vCPUs (Intel Xeon).", "r²SCAN stress of the doped cell in VASP (64 atoms): 307 s on 16 vCPUs (AMD EPYC).", "r²SCAN stress of the undoped cell in VASP (64 atoms): 485 s on 16 vCPUs (Intel Xeon).", "r²SCAN bands of the undoped cell in VASP (64 atoms): 544 s on 16 vCPUs (AMD EPYC).", "r²SCAN bands of the undoped cell with carriers in a uniform background in VASP (64 atoms): 659 s on 16 vCPUs (AMD EPYC).", "TASK bands of the doped cell in VASP (64 atoms): 470 s on 16 vCPUs (Intel Xeon).", "TASK bands of the undoped cell in VASP (64 atoms): 382 s on 16 vCPUs (AMD EPYC).", "TASK bands of the undoped cell with carriers in a uniform background in VASP (64 atoms): 541 s on 16 vCPUs (Intel Xeon).", "LAK bands of the doped cell in VASP (64 atoms): 542 s on 16 vCPUs (AMD EPYC).", "LAK bands of the undoped cell in VASP (64 atoms): 469 s on 16 vCPUs (AMD EPYC).", "LAK bands of the undoped cell with carriers in a uniform background in VASP (64 atoms): 380 s on 16 vCPUs (AMD EPYC).", "HSE06 bands of the doped cell in VASP (64 atoms): 1,155 s on 32 vCPUs (AMD EPYC).", "HSE06 bands of the undoped cell in VASP (64 atoms): 1,035 s on 32 vCPUs (AMD EPYC).", "HSE06 bands of the undoped cell with carriers in a uniform background in VASP (64 atoms): 1,099 s on 32 vCPUs (AMD EPYC)."]}